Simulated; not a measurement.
{"formula": "Sc5Si3", "space_group": "P6_3/mcm", "property": "relaxed structure and ground state", "method": {"name": "AM05", "program": "VASP 6.6.1", "in_general": "The crystal is relaxed with density functional theory in VASP, a plane-wave PAW code, using AM05, a GGA functional, with spin. DFT starts from a learned potential's guess (PET-MAD or PET-OMat) where that lies near the starting structure, and from the starting structure too where the guess goes far. A few collinear magnetic orders are tried wherever a moment survives, and the relaxation keeps the starting symmetry unless such an order lowers it. All this is at 0 K, for perfectly ordered crystals, without zero-point energy, spin–orbit coupling, a Hubbard U or long-range dispersion forces. VASP gives the energies, forces and stresses, and our own optimiser moves the atoms and the cell, with the stress corrected for the finite cutoff."}, "values": {"volume_Å3_per_atom": 19.05, "density_g_per_cm3": 3.37, "formation_energy_eV_per_atom": -0.815, "band_gap_eV": 0.0, "magnetic_order": "none"}, "structure": {"cell": {"a": 7.828, "c": 5.742}, "sites": [["Sc", "4d", "1/3", "2/3", 0], ["Sc", "6g", 0.242, 0, 0.25], ["Si", "6g", 0.6041, 0, 0.25]], "relaxed_in": "AM05", "starting_structure": "a calculated one from the Materials Project", "before_relaxation": {"space_group": "P6_3/mcm", "cell": {"a": 7.895, "c": 5.845}, "sites": [["Sc", "4d", "1/3", "2/3", 0], ["Sc", "6g", 0.2415, 0, 0.25], ["Si", "6g", 0.6053, 0, 0.25]]}}, "notes_on_the_results": {"notes": ["Relaxed Sc₅Si₃: space group P6_3/mcm, 16 atoms in the primitive cell, 19.05 Å³ per atom, 3.37 g/cm³", "Neighbours: Sc1 has 6 Si at 2.80 Å and 8 Sc (2 at 2.87 and 6 at 3.35 Å). Sc2 has 5 Si (2 at 2.71, 1 at 2.83 and 2 at 3.11 Å) and 10 Sc (2 at 3.28, 4 at 3.35 and 4 at 3.44 Å). Si has 9 Sc at 2.71 to 3.11 Å. The shortest Si–Si distance is 3.30 Å.", "Formation energy: −0.815 eV per atom, from hcp Sc (space group P6_3/mmc) and Si (space group Fd-3m).", "Magnetism: no moments. No lower state came from starting with parallel spins.", "Band gap (AM05): none, so it is a metal. The density of states at the Fermi level, averaged over about 0.1 eV, is 0.68 per eV per atom."]}, "run_times": {"this_calculation": ["VASP, AM05 single point, 4 runs (16 atoms): from 45 s (96 k-points, light settings) to 1.8 min (175 k-points) on 32 vCPUs, summing to 5.0 min.", "The learned potential PET-OMat, finite-difference Hessian to precondition DFT's relaxation (16 atoms): 9 s on 4 vCPUs (Intel Xeon).", "VASP, AM05 relaxation (16 atoms, 80 k-points, 3 steps): 2.7 min on 32 vCPUs (AMD EPYC).", "VASP, AM05 single point with band energies (16 atoms, 175 k-points, bands at 64 k-points): 2.9 min on 32 vCPUs (AMD EPYC).", "Together these used 5.7 vCPU-hours."]}}